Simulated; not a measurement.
{"formula": "Fe6IrGe", "space_group": "P4/mmm", "property": "relaxed structure and formation energy", "method": {"name": "r²SCAN", "program": "dft", "known_error": "On magnetic metals in our tests, it missed measured formation enthalpies by 0.08 eV per atom and volumes by 2% on average. Its competing phases and elements may have used any of our builds. Put on one zero, their energies agreed within 0.13 meV per atom in nine of ten, but about one magnetic run in fifty ended in another state."}, "notes": ["A learned potential took the relaxation's first steps, and DFT finished it. No distortion of lower symmetry was looked for, except any that an order of spins or orbitals brings, so the crystal may be unstable against one.", "The values with spin–orbit coupling rest on a further run, with no atom moved and the spins started along c. All the others leave it out.", "The hull is built from a list of measured and predicted phases of these elements, in the same method. Most of those were relaxed by a learned potential and then loosely by DFT, which in a few left the potential's cell as it was.", "In our tests the cohesive energies of 22 transition metals missed by 0.4 eV per atom on average, and a compound carries its elements' errors in proportion.", "The states at the Fermi level are averaged over about 0.1 eV.", "A label such as Fe1 counts that element's sites, in the structure's order.", "The formation energy is relative to ferromagnetic bcc Fe, fcc Ir and diamond Ge.", "Our list of phases has no other structure of this formula, so none was compared.", "r²SCAN puts the magnetic metals Cr, Fe and Co too low in energy beside many of their compounds, so one that has been made can seem unstable, most of all where that element is among its competing phases. In our tests, the formation energies of CoSb, Co₂P, Zr₂Co, HfCo₂, FeGe, FeSi and Cr₃Si lay about 0.1 to 0.2 eV per atom above measured ones, but those of Pt's alloys with Cr or Fe (CrPt₃, FePt, FePt₃ and Fe₃Pt) lay about as far below.", "The magnetic orders were compared without spin–orbit coupling, which is strong on Ir, and can change which is lowest.", "r²SCAN can give a metal moments that are too large, or that the real one lacks, and can choose the wrong order."], "structure": {"cell": {"a": 4.152, "c": 5.831}, "sites": [["Fe", "1a", 0, 0, 0], ["Fe", "1d", 0.5, 0.5, 0.5], ["Fe", "4i", 0, 0.5, 0.2507], ["Ir", "1b", 0, 0, 0.5], ["Ge", "1c", 0.5, 0.5, 0]], "relaxed_in": "r²SCAN", "before_relaxation": {"source": "a calculated one from the Open Quantum Materials Database", "space_group": "P4/mmm", "cell": {"a": 4.096, "c": 5.796}, "sites": [["Fe", "1a", 0, 0, 0], ["Fe", "1d", 0.5, 0.5, 0.5], ["Fe", "4i", 0, 0.5, 0.248], ["Ir", "1b", 0, 0, 0.5], ["Ge", "1c", 0.5, 0.5, 0]]}}, "values": {"formation_energy_eV_per_atom": -0.071, "energy_above_hull_meV_per_atom": 50, "cohesive_energy_eV_per_atom": 4.95, "band_gap_eV": 0.0, "states_at_fermi_level_per_eV_per_atom": 0.62, "unenhanced_sommerfeld_coefficient_mJ_per_K2_per_mol_of_atoms": 1.45, "density_g_per_cm3": 9.91, "volume_Å3_per_atom": 12.57, "magnetic_order": "ferromagnetic", "kind_of_order_is_decided_in_this_method": true, "net_moment_μB_per_formula_unit": 17.47, "formation_energy_with_spin_orbit_eV_per_atom": -0.071, "band_gap_with_spin_orbit_eV": 0.0, "states_at_fermi_level_with_spin_orbit_per_eV_per_atom": 0.63, "dimensions_of_bonding": 3, "is_polar": false, "nearest_neighbours_Å": {"Fe–Fe": 2.53, "Fe–Ir": 2.53, "Fe–Ge": 2.54}, "neighbours": {"Fe1": "8 Fe at 2.54 Å, 2 Ir at 2.92 Å and 4 Ge at 2.94 Å", "Fe2": "8 Fe at 2.53 Å, 2 Ge at 2.92 Å and 4 Ir at 2.94 Å", "Fe3": "10 Fe (4 at 2.53 to 2.54 and 6 at 2.91 to 2.94 Å), 2 Ir at 2.53 Å and 2 Ge at 2.54 Å", "Ir": "14 Fe (8 at 2.53, 2 at 2.92 and 4 at 2.94 Å)", "Ge": "14 Fe (8 at 2.54, 2 at 2.92 and 4 at 2.94 Å)"}, "lowest_mixture_of_other_formulas": [{"formula": "Fe13Ir3", "space_group": "P4/mmm", "share_of_atoms": 0.557, "formation_energy_eV_per_atom": -0.133, "structure_is_by_analogy": true}, {"formula": "Fe3Ge", "space_group": "Pm-3m", "share_of_atoms": 0.397, "formation_energy_eV_per_atom": -0.075, "structure_is_from": "the Materials Project"}, {"formula": "Ir4Ge5", "space_group": "P-4c2", "share_of_atoms": 0.046, "formation_energy_eV_per_atom": -0.355, "structure_is_from": "the Materials Project"}], "energy_above_that_mixture_meV_per_atom": 50}, "run_times": {"relaxation_and_ground_state": ["The learned potential PET-OMat, first guess at the structure, which DFT may not use (8 atoms): 9 s on 4 vCPUs (AMD EPYC).", "r²SCAN single point, 13 runs (8 atoms): from 8 s (96 k-points, spin-polarised) to 27 s (864 k-points, spin-polarised) on 4 vCPUs (AMD EPYC), summing to 3.5 min.", "r²SCAN single point, 11 runs (16 atoms, spin-polarised): from 12 s (256 k-points, light settings) to 40 s (448 k-points) on 16 vCPUs (AMD EPYC), summing to 3.8 min.", "r²SCAN relaxation, 6 runs (spin-polarised): from 13 s (8 atoms, 392 k-points, 7 steps) to 56 s (16 atoms, 224 k-points, 10 steps) on 16 vCPUs (AMD EPYC), summing to 2.6 min.", "r²SCAN single point (8 atoms, 490 k-points, spin-polarised, light settings): 40 s on 4 vCPUs (AMD EPYC).", "r²SCAN single point with band energies (8 atoms, 864 k-points, bands at 207 k-points, spin-polarised): 17 s on 16 vCPUs (AMD EPYC).", "r²SCAN single point with density of states (8 atoms, 245 k-points, 1,960-point k-mesh for the density of states, spin-polarised): 11 s on 16 vCPUs (AMD EPYC).", "r²SCAN+SOC single point with density of states (8 atoms, 245 k-points, 1,960-point k-mesh for the density of states): 27 s on 16 vCPUs (AMD EPYC).", "Together these used 2.2 vCPU-hours."]}}